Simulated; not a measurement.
{"material": "amorphous Nb₀.₉Zr₀.₁O₂.₄₅ on monolayer WSe₂", "family": "amorphous insulators on monolayer channels", "design": {"channel": "WSe2", "host": "Nb", "guest": "Zr", "share": 0.1, "nitrogen": 0}, "what": "one periodic stack of amorphous Nb₀.₉Zr₀.₁O₂.₄₅ and monolayer WSe₂, with two interfaces", "formula": "Nb30W12Zr3H8O85Se24", "method": "A stack is periodic, with one perfect trigonal prismatic sheet of 12 formula units between the two faces of a film of the insulator. The film was melted and quenched alone by the learned potential PET-MAD, with every mass set to 25 u, and four hydrogens on each face, which extra anions balance (two H₂O in an oxide). Restraints kept it within 21 Å, the anions apart, and each hydrogen on an anion near its face. That potential, with D3's dispersion, laid the sheet on the film and set the stack's height. Then r²SCAN+rVV10 relaxed its atoms for up to about eight steps at Γ, and r²SCAN at one other k-point lined up the sheet and the film's middle by the potentials at their atoms. The insulator's edges are medians over 6 cells of the glass alone, which PET-MAD quenched and r²SCAN relaxed. They are from PBE0 with 1/ε∞ of exact exchange, in one snapshot of PET-MAD's zero-point and 300 K vibrations. The sheet is cut from the 2H crystal, as r²SCAN+rVV10 relaxes that. Its edges are the free sheet's in HSE06, each moved as spin–orbit coupling moves r²SCAN's. The code is our DFT code, but for the crystal, the spin–orbit shifts and the glass's ε∞, which are VASP's.", "check_against_measurements": {"summary": "This method failed its check, against 20 barriers for holes by photoemission on MoS₂ and WS₂ of one or more layers. A change of insulator was 1.31 eV off (root mean square), where 0.5 was allowed and predicting no change gives 1.28. The values were 1.0 eV off, and the worst, one each of TiO₂ and ZnO, 2.5 eV. Three changes of channel on silica were 0.95 eV off, against 0.57. Six conduction edges by internal photoemission were from 0.4 eV too low to 1.4 eV too high. These figures are from before hydrogen was tethered to the anions in the melt. The channel's gap, which the barrier for electrons subtracts, is unchecked, as are the density, the permittivity and the bonds.", "properties": {}}, "caveats": ["The barriers rest on the dipoles of the film's faces, which the potential and the assumed amount of hydrogen set, and the standard errors leave that out. The potential feels no long-range field, and nothing keeps a film unpolarised. So a stack's barriers are for the film's middle, between faces whose own can differ by 2 eV. An insulator that is grown on a sheet may meet it quite differently, and its screening of the sheet's gap isn't included.", "A stack has a gap if r²SCAN gives it over 0.3 eV at its one k-point. The others are averaged in, and the mean is unsound if they are the majority.", "By our own rule, a cell is partly crystallised if its cations' strongest Bragg peak is over half a perfect crystal's. Glassy ones have 0.15 to 0.4 of it, and some lie between.", "The hybrid's gaps of these glasses can miss those of real films by about 2 eV either way. Silica's is 9.9 eV against a measured 8.9 (Afanas'ev and Stesmans, 2000).", "The quick quench leaves defects in some films, such as molecules of water, or silicon with under four anions."], "this_stack": {"electron_barrier_ev": -0.362, "hole_barrier_ev": 3.98, "r2scan_gap_at_one_k_point_ev": 0.889}, "mean_of_all_stacks": {"electron_barrier_ev": -0.412, "hole_barrier_ev": 4.029, "percent_with_a_gap": 100.0}, "partly_crystallised": false, "strongest_bragg_peak_of_the_cations": 0.217, "closest_pair_across_without_hydrogen": {"atoms": "Se–O", "angstrom": 3.07}, "hydrogens_on_no_anion": 0, "oxygens_with_two_or_more_hydrogens": 0, "quench_ps": 15.0, "structure_from_learned_potential": {"lattice_angstrom": [[11.424, 0.0, 0.0], [-5.712, 9.894, 0.0], [0.0, 0.0, 25.487]], "sites_fractional": [["W", 0.1564, 0.6481, 0.0663], ["Se", 0.8223, 0.314, 0.0008], ["Se", 0.8208, 0.3128, 0.1303], ["W", 0.3222, 0.9805, 0.0666], ["Se", 0.9897, 0.648, 0.0011], ["Se", 0.9895, 0.647, 0.1316], ["W", 0.1548, 0.1461, 0.0674], ["Se", 0.8235, 0.8144, 0.0013], ["Se", 0.8232, 0.8145, 0.1323], ["W", 0.3226, 0.48, 0.0663], ["Se", 0.9895, 0.1468, 0.0014], ["Se", 0.9883, 0.1481, 0.1321], ["W", 0.4894, 0.8149, 0.0667], ["Se", 0.1563, 0.4808, 0.001], ["Se", 0.1569, 0.4811, 0.1307], ["W", 0.4887, 0.314, 0.0666], ["Se", 0.1559, 0.9811, 0.0015], ["Se", 0.156, 0.98, 0.1324], ["W", 0.6577, 0.6484, 0.0668], ["Se", 0.3202, 0.3114, 0.0023], ["Se", 0.3226, 0.3145, 0.1321], ["W", 0.8229, 0.9804, 0.0667], ["Se", 0.4905, 0.6479, 0.0022], ["Se", 0.4894, 0.6475, 0.1315], ["W", 0.6549, 0.1464, 0.0657], ["Se", 0.3229, 0.8143, 0.0013], ["Se", 0.3224, 0.8141, 0.1318], ["W", 0.823, 0.4813, 0.0663], ["Se", 0.4881, 0.1477, 0.001], ["Se", 0.4896, 0.1475, 0.1314], ["W", 0.9896, 0.8144, 0.0668], ["Se", 0.6563, 0.4808, 0.0017], ["Se", 0.6566, 0.4812, 0.1318], ["W", 0.9891, 0.3138, 0.0661], ["Se", 0.6561, 0.9797, 0.0011], ["Se", 0.6561, 0.9816, 0.1316], ["O", 0.5845, 0.125, 0.6348], ["O", 0.389, 0.0613, 0.8088], ["O", 0.8941, 0.4688, 0.3503], ["Zr", 0.6589, 0.2275, 0.5661], ["O", 0.5915, 0.8204, 0.5012], ["Nb", 0.5754, 0.4728, 0.75], ["O", 0.4704, 0.4475, 0.9094], ["O", 0.4106, 0.2911, 0.4735], ["O", 0.2152, 0.7893, 0.3805], ["O", 0.7658, 0.5903, 0.6392], ["Nb", 0.1689, 0.9154, 0.4024], ["O", 0.6402, 0.6026, 0.4561], ["O", 0.9886, 0.766, 0.7129], ["O", 0.5281, 0.5795, 0.713], ["O", 0.5283, 0.9084, 0.303], ["O", 0.2599, 0.6039, 0.5871], ["O", 0.5519, 0.3267, 0.5687], ["Nb", 0.0406, 0.5086, 0.5833], ["Nb", 0.0798, 0.118, 0.5563], ["O", 0.9959, 0.0815, 0.73], ["O", 0.0427, 0.3902, 0.6384], ["O", 0.9554, 0.1418, 0.8365], ["O", 0.4496, 0.3626, 0.8018], ["Nb", 0.9107, 0.8907, 0.7347], ["O", 0.007, 0.8389, 0.614], ["O", 0.6752, 0.0681, 0.5361], ["Nb", 0.3953, 0.3269, 0.5476], ["Nb", 0.6618, 0.2196, 0.7104], ["Nb", 0.2833, 0.654, 0.3858], ["O", 0.801, 0.1599, 0.6876], ["O", 0.0455, 0.7894, 0.4591], ["Nb", 0.7918, 0.34, 0.3979], ["O", 0.5087, 0.04, 0.414], ["O", 0.2648, 0.1886, 0.5872], ["Zr", 0.6356, 0.9788, 0.3659], ["O", 0.9064, 0.2997, 0.4414], ["Nb", 0.5454, 0.0458, 0.8132], ["O", 0.9862, 0.4271, 0.2243], ["O", 0.2272, 0.1509, 0.7904], ["O", 0.5577, 0.8265, 0.695], ["O", 0.1259, 0.6013, 0.871], ["O", 0.38, 0.6279, 0.8815], ["O", 0.8603, 0.9426, 0.5656], ["O", 0.8252, 0.6877, 0.5357], ["O", 0.488, 0.8437, 0.5939], ["Nb", 0.4158, 0.4823, 0.8517], ["Nb", 0.7932, 0.7623, 0.5983], ["Nb", 0.4454, 0.1754, 0.4315], ["Nb", 0.5341, 0.6755, 0.4367], ["O", 0.5199, 0.0347, 0.7263], ["O", 0.8394, 0.6865, 0.3877], ["O", 0.4008, 0.5719, 0.3875], ["O", 0.0296, 0.1491, 0.6249], ["O", 0.5255, 0.1404, 0.5001], ["O", 0.1536, 0.1697, 0.2952], ["Nb", 0.5595, 0.7471, 0.7599], ["O", 0.8456, 0.8726, 0.4571], ["O", 0.3963, 0.874, 0.8642], ["O", 0.8258, 0.8468, 0.6701], ["Nb", 0.9834, 0.2345, 0.6788], ["O", 0.8243, 0.4893, 0.4579], ["O", 0.0821, 0.6774, 0.5457], ["Nb", 0.483, 0.917, 0.6576], ["Nb", 0.838, 0.6536, 0.4626], ["Nb", 0.4274, 0.6586, 0.5612], ["O", 0.0717, 0.4319, 0.5246], ["O", 0.2246, 0.3633, 0.8392], ["O", 0.0188, 0.3208, 0.3147], ["Nb", 0.138, 0.8333, 0.6513], ["Nb", 0.0764, 0.3336, 0.4664], ["Nb", 0.8402, 0.8339, 0.3536], ["O", 0.23, 0.6092, 0.3169], ["O", 0.3148, 0.0952, 0.3765], ["O", 0.8265, 0.3967, 0.6965], ["O", 0.2713, 0.0016, 0.4647], ["O", 0.4568, 0.8067, 0.4158], ["Nb", 0.2121, 0.9639, 0.7745], ["O", 0.3693, 0.6567, 0.7823], ["O", 0.8314, 0.79, 0.2882], ["O", 0.9561, 0.1443, 0.5032], ["O", 0.5804, 0.9039, 0.7971], ["O", 0.0405, 0.9467, 0.3682], ["O", 0.3892, 0.5974, 0.491], ["O", 0.017, 0.6744, 0.271], ["O", 0.0404, 0.6294, 0.6492], ["O", 0.6872, 0.2156, 0.7836], ["Nb", 0.2858, 0.7169, 0.8324], ["O", 0.3493, 0.852, 0.5057], ["O", 0.1122, 0.2447, 0.4067], ["O", 0.0731, 0.3281, 0.7418], ["O", 0.7339, 0.187, 0.3572], ["O", 0.573, 0.6123, 0.8101], ["O", 0.2123, 0.7977, 0.7863], ["Nb", 0.0922, 0.2194, 0.7957], ["O", 0.1925, 0.2847, 0.5141], ["O", 0.6083, 0.3101, 0.4025], ["O", 0.3062, 0.8166, 0.6727], ["O", 0.4151, 0.4836, 0.5767], ["O", 0.6245, 0.1137, 0.8801], ["Nb", 0.1879, 0.8606, 0.5246], ["O", 0.2144, 0.985, 0.7018], ["O", 0.7115, 0.0228, 0.4425], ["Nb", 0.7926, 0.9649, 0.4972], ["O", 0.1006, 0.9815, 0.5303], ["O", 0.5666, 0.3206, 0.7117], ["O", 0.7653, 0.5637, 0.7533], ["O", 0.1579, 0.513, 0.4256], ["O", 0.7558, 0.8325, 0.7719], ["O", 0.6593, 0.7983, 0.3788], ["O", 0.8536, 0.0283, 0.3457], ["O", 0.8492, 0.3901, 0.5758], ["O", 0.0382, 0.9106, 0.7954], ["Nb", 0.0316, 0.1836, 0.3415], ["Zr", 0.0334, 0.5216, 0.2928], ["O", 0.6165, 0.7088, 0.5922], ["Nb", 0.5322, 0.9729, 0.4817], ["O", 0.2591, 0.9254, 0.5917], ["Nb", 0.8685, 0.5764, 0.6892], ["H", 0.2043, 0.128, 0.3073], ["H", 0.9612, 0.7163, 0.2711], ["H", 0.9804, 0.3403, 0.2254], ["H", 0.4651, 0.8541, 0.2765], ["H", 0.4044, 0.6568, 0.9174], ["H", 0.0902, 0.5056, 0.8751], ["H", 0.5844, 0.055, 0.9099], ["H", 0.3226, 0.2275, 0.7951]]}, "structure_after_r2scan": {"lattice_angstrom": [[11.424, 0.0, 0.0], [-5.712, 9.894, 0.0], [0.0, 0.0, 25.487]], "sites_fractional": [["W", 0.1396, 0.6018, 0.0626], ["Se", 0.8066, 0.2687, 0.9966], ["Se", 0.8057, 0.2673, 0.1275], ["W", 0.3061, 0.935, 0.0626], ["Se", 0.9731, 0.6016, 0.9968], ["Se", 0.973, 0.6025, 0.1279], ["W", 0.1397, 0.1015, 0.0625], ["Se", 0.8066, 0.7685, 0.9967], ["Se", 0.8072, 0.7688, 0.1282], ["W", 0.3064, 0.4342, 0.0621], ["Se", 0.9731, 0.1013, 0.9967], ["Se", 0.973, 0.1018, 0.128], ["W", 0.473, 0.7694, 0.0633], ["Se", 0.1399, 0.4353, 0.9965], ["Se", 0.1407, 0.4347, 0.1273], ["W", 0.4733, 0.2689, 0.0623], ["Se", 0.14, 0.9353, 0.9968], ["Se", 0.1394, 0.9348, 0.1281], ["W", 0.6413, 0.602, 0.0627], ["Se", 0.3056, 0.2671, 0.9968], ["Se", 0.3066, 0.2683, 0.128], ["W", 0.8064, 0.9349, 0.0624], ["Se", 0.4743, 0.6033, 0.9984], ["Se", 0.4732, 0.6011, 0.128], ["W", 0.6397, 0.1016, 0.0621], ["Se", 0.3064, 0.7685, 0.9973], ["Se", 0.3055, 0.7684, 0.1285], ["W", 0.8067, 0.4351, 0.0626], ["Se", 0.4724, 0.1016, 0.9968], ["Se", 0.4733, 0.102, 0.1278], ["W", 0.9732, 0.7686, 0.0623], ["Se", 0.6408, 0.4354, 0.997], ["Se", 0.6401, 0.4349, 0.1282], ["W", 0.973, 0.2681, 0.0621], ["Se", 0.6392, 0.9343, 0.9969], ["Se", 0.6404, 0.936, 0.1282], ["O", 0.5925, 0.1414, 0.6356], ["O", 0.3786, 0.0683, 0.8066], ["O", 0.9048, 0.4843, 0.3525], ["Zr", 0.6645, 0.2434, 0.5674], ["O", 0.5955, 0.8337, 0.5037], ["Nb", 0.5703, 0.4831, 0.7446], ["O", 0.4675, 0.4415, 0.9011], ["O", 0.4153, 0.3049, 0.475], ["O", 0.2229, 0.8026, 0.3836], ["O", 0.7783, 0.6015, 0.6387], ["Nb", 0.1761, 0.9308, 0.4029], ["O", 0.6475, 0.6175, 0.4579], ["O", 0.0041, 0.7818, 0.7174], ["O", 0.5196, 0.5876, 0.7069], ["O", 0.534, 0.9242, 0.3049], ["O", 0.2668, 0.6214, 0.5881], ["O", 0.556, 0.3405, 0.5694], ["Nb", 0.047, 0.5247, 0.5859], ["Nb", 0.0858, 0.1305, 0.5587], ["O", 0.9885, 0.0838, 0.7322], ["O", 0.0495, 0.4059, 0.6405], ["O", 0.9464, 0.1464, 0.8358], ["O", 0.4323, 0.3692, 0.7913], ["Nb", 0.8976, 0.8969, 0.7412], ["O", 0.0142, 0.8607, 0.6175], ["O", 0.6833, 0.0844, 0.5364], ["Nb", 0.4, 0.3425, 0.5488], ["Nb", 0.6748, 0.2408, 0.7138], ["Nb", 0.2895, 0.6677, 0.3878], ["O", 0.809, 0.1803, 0.6897], ["O", 0.0519, 0.8054, 0.46], ["Nb", 0.8019, 0.3558, 0.3998], ["O", 0.5167, 0.0548, 0.416], ["O", 0.2705, 0.2028, 0.5888], ["Zr", 0.6439, 0.9929, 0.367], ["O", 0.9124, 0.314, 0.4449], ["Nb", 0.5307, 0.0486, 0.8119], ["O", 0.9788, 0.437, 0.2257], ["O", 0.2129, 0.145, 0.796], ["O", 0.5615, 0.8398, 0.6944], ["O", 0.1594, 0.6241, 0.8728], ["O", 0.4138, 0.6557, 0.8788], ["O", 0.8634, 0.9541, 0.5684], ["O", 0.834, 0.7041, 0.5377], ["O", 0.495, 0.8614, 0.5941], ["Nb", 0.4117, 0.4887, 0.8475], ["Nb", 0.799, 0.7725, 0.6013], ["Nb", 0.4528, 0.1903, 0.4336], ["Nb", 0.543, 0.6919, 0.4381], ["O", 0.5355, 0.0506, 0.7283], ["O", 0.8469, 0.7031, 0.3897], ["O", 0.4086, 0.587, 0.3898], ["O", 0.0348, 0.1599, 0.6277], ["O", 0.527, 0.1513, 0.5023], ["O", 0.1605, 0.1862, 0.2963], ["Nb", 0.5433, 0.7396, 0.7568], ["O", 0.849, 0.8861, 0.4608], ["O", 0.3955, 0.9024, 0.8688], ["O", 0.8224, 0.8421, 0.675], ["Nb", 0.9917, 0.2497, 0.6805], ["O", 0.8317, 0.5051, 0.46], ["O", 0.0872, 0.692, 0.5468], ["Nb", 0.4941, 0.9372, 0.658], ["Nb", 0.8462, 0.6699, 0.4643], ["Nb", 0.4346, 0.6763, 0.5619], ["O", 0.0764, 0.444, 0.5279], ["O", 0.2182, 0.3698, 0.8435], ["O", 0.0249, 0.3352, 0.3171], ["Nb", 0.145, 0.8508, 0.6533], ["Nb", 0.0852, 0.3502, 0.4685], ["Nb", 0.8483, 0.8496, 0.3542], ["O", 0.2361, 0.6202, 0.3199], ["O", 0.3223, 0.109, 0.3781], ["O", 0.845, 0.4206, 0.7051], ["O", 0.278, 0.0146, 0.4656], ["O", 0.4658, 0.8227, 0.4171], ["Nb", 0.1964, 0.9571, 0.7762], ["O", 0.3599, 0.6379, 0.7817], ["O", 0.8407, 0.8055, 0.2894], ["O", 0.9631, 0.1582, 0.5061], ["O", 0.5211, 0.8779, 0.7973], ["O", 0.0477, 0.9639, 0.3696], ["O", 0.3946, 0.6122, 0.492], ["O", 0.0284, 0.6911, 0.2743], ["O", 0.0493, 0.6485, 0.6501], ["O", 0.6773, 0.2359, 0.7856], ["Nb", 0.3135, 0.7423, 0.8339], ["O", 0.3548, 0.863, 0.5069], ["O", 0.1155, 0.2575, 0.409], ["O", 0.0848, 0.3365, 0.7425], ["O", 0.7429, 0.2019, 0.36], ["O", 0.5755, 0.6158, 0.804], ["O", 0.2209, 0.8057, 0.7874], ["Nb", 0.091, 0.2267, 0.7996], ["O", 0.1987, 0.2988, 0.5158], ["O", 0.6166, 0.3233, 0.4056], ["O", 0.3167, 0.8413, 0.6732], ["O", 0.4202, 0.499, 0.5778], ["O", 0.6394, 0.1186, 0.8729], ["Nb", 0.1939, 0.8743, 0.5254], ["O", 0.2193, 0.0001, 0.705], ["O", 0.7153, 0.0319, 0.444], ["Nb", 0.7989, 0.9814, 0.5006], ["O", 0.1048, 0.9953, 0.5305], ["O", 0.58, 0.3412, 0.7063], ["O", 0.763, 0.5909, 0.7508], ["O", 0.1637, 0.5257, 0.4284], ["O", 0.739, 0.8544, 0.7745], ["O", 0.6668, 0.8116, 0.3799], ["O", 0.8599, 0.0427, 0.3469], ["O", 0.8556, 0.4065, 0.5789], ["O", 0.0218, 0.9082, 0.7992], ["Nb", 0.0387, 0.1982, 0.3428], ["Zr", 0.0395, 0.5334, 0.2923], ["O", 0.6232, 0.7221, 0.5933], ["Nb", 0.5375, 0.9857, 0.4829], ["O", 0.2635, 0.9423, 0.5918], ["Nb", 0.8772, 0.5946, 0.6929], ["H", 0.2129, 0.1451, 0.3073], ["H", 0.9737, 0.7334, 0.2706], ["H", 0.9659, 0.3476, 0.2212], ["H", 0.4703, 0.8763, 0.2775], ["H", 0.4391, 0.6772, 0.9155], ["H", 0.1263, 0.5361, 0.8885], ["H", 0.6007, 0.0662, 0.9045], ["H", 0.3089, 0.221, 0.7958]]}, "definitions": "The barrier for holes is the channel's valence edge less the insulator's, and that for electrons is the insulator's conduction edge less the channel's. By our own rule, the glass's valence edge passes over one filled level for every 20 anions, which in oxides usually puts it 0.2 to 0.7 eV under the highest, and with nitrogen can put it further. Its conduction edge passes over up to as many empty levels that are spread over fewer than ten atoms.", "run_times": ["r²SCAN and HSE06 on the channel in our DFT code, 2 runs (3 to 12 atoms): 24 to 45 s each on 16 vCPUs (AMD EPYC, Intel Xeon).", "melt, quench and vibrations of the glass with PET-MAD, 6 runs (100 atoms): 1,898 to 2,114 s each on 4 vCPUs (AMD EPYC).", "r²SCAN relaxation of the glass in our DFT code, 6 runs (100 atoms): 199 to 458 s each on 16 vCPUs (AMD EPYC).", "levels of the glass in our DFT code, once with HSE06 and twice with dielectric-dependent PBE0, 6 runs (100 atoms): 321 to 491 s each on 16 vCPUs (AMD EPYC, Intel Xeon).", "melt and quench of the film with PET-MAD, 16 runs (126 atoms): 1,323 to 2,198 s each on 4 vCPUs (AMD EPYC, Intel Xeon).", "relaxation of the sheet on the film with PET-MAD and D3, 16 runs (162 atoms): 362 to 617 s each on 4 vCPUs (AMD EPYC).", "r²SCAN+rVV10 relaxation of the stack in our DFT code, 16 runs (162 atoms): 83 to 494 s each on 16 vCPUs (AMD EPYC, Intel Xeon)."]}